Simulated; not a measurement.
{"formula": "SrGaSn2", "space_group": "C2/c", "property": "optical response and colour of a metal", "method": {"name": "r²SCAN", "program": "dft", "known_error": "In our tests on 21 metals, its reflectance near 633 nm missed the measured one by 4 percentage points in the median, but by 19 to 28 in copper, TiN and AuAl₂, and in an earlier test by 38 in VN."}, "notes": ["The spectrum is that of independent particles, without local fields or spin–orbit coupling. The free electrons' damping isn't calculated, but taken as 0.1 eV. The transitions between bands are smeared by 0.1 eV, and their lifetimes, which would smooth peaks and dips, are left out.", "A reflectance is a flat surface's at normal incidence, and the colour is that of its mirror reflection in daylight. They and ε are means over polarisations. The film is free-standing and has that mean ε, and the sunlight is AM1.5G. The sphere is far smaller than the wavelength, and a value for a range is a mean over photon energy.", "The lowest plasmon is taken as the first energy at which ε₁ rises through zero with an ε₂ under 2, or under 5 if that zero is sharp. The strongest peak of energy loss can lie far higher. Over 8 eV ε₁ often grazes zero, so the plasmon can be many eV wide, and another zero could have counted. Its energy hasn't been tested against measurement.", "The remaining notes are on the crystal's structure and ground state.", "r²SCAN puts grey tin, the reference for Sn, about 0.1 eV per atom too far below white tin, the metal (against the real difference in Mehl et al., arXiv:2010.07168). So a metal's formation energy can be about 0.1 eV too high for each Sn atom, as our fit to measured intermetallics also finds, with a wide scatter. That changes its energy above the hull only where elemental Sn is a competing phase."], "values": {"unscreened_plasma_energy_of_free_electrons_eV": 3.52, "least_unscreened_plasma_energy_over_polarisations_eV": 3.13, "polarisation_of_plasmon_and_onset": "in the direction in which the crystal conducts best", "lowest_plasmon_eV": 12.44, "interband_onset_eV": null, "reflectance_percent": {"450 nm": 63, "550 nm": 62, "633 nm": 60, "650 nm": 60}, "permittivity_at_633_nm": {"ε1": -2.5, "ε2": 28}, "interband_ε2": {"0.5 eV": 48, "0.75 eV": 32, "1 eV": 31, "1.25 eV": 32, "1.5 eV": 34, "2 eV": 27, "3 eV": 14, "5 eV": 5.3}, "plasmonic_quality_−ε1/ε2_at_633_nm": 0.09, "colour_CIELAB": {"L*": 83, "a*": -1, "b*": -1, "C*": 1}, "sunlight_absorbed_by_an_opaque_piece_percent": 39, "daylight_through_a_10_nm_film_percent": 17, "width_of_hyperbolic_range_eV": 0.0, "absorption_of_a_small_sphere_in_water_um2_per_um3": {"400 to 700 nm": 12, "700 to 1350 nm": 4.3}, "mean_interband_ε2_from_800_to_2500_nm": 34}, "structure": {"cell": {"a": 6.256, "b": 12.781, "c": 6.288, "beta": 117.06}, "sites": [["Sr", "4e", 0, 0.134, 0.25], ["Ga", "4e", 0, 0.737, 0.25], ["Sn", "8f", 0.1553, 0.3983, 0.1281]], "relaxed_in": "r²SCAN", "starting_structure": "a calculated one from the Alexandria database"}, "ground_state": {"method": "r²SCAN", "program": "dft", "energy_above_hull_meV_per_atom": 80, "magnetic_order": "none"}, "notes_on_the_results": {"notes": ["The free electrons' plasma energy is 3.52 eV (4.0 at 15° from c, 3.3 along b and 3.1 at 12° from a). The plasmon is given for light polarised in the direction in which the crystal conducts best. That polarisation's ε₁ first rises through zero at 1.27 eV, but with an ε₂ of 19 that is too damped to count as a plasmon. The lowest zero that is sharp, or has little loss, is the plasmon at 12.44 eV.", "For light polarised in the direction in which the crystal conducts best, the ε₂ of the transitions between bands is already over 1 at 0.3 eV, the lowest energy that is looked at, so no onset is given. A clear window, in which it stays under 1 just above the plasmon, is looked for only where the plasmon lies under 5 eV.", "At 633 nm, by axis, ε is −11 + 31i along b, −3.0 + 28i at 53° from a and 6.0 + 25i at 26° from c. Depending on the polarisation, the reflectance runs from 54 to 67%, a contrast of 13 points.", "The absorption of a small sphere of it in water has no strong, clear peak between 0.5 and 5 eV, but rises to 86 μm² per μm³ by 5 eV. The sphere's plasmon needs ε₁ near −3.5 and a small ε₂.", "From 1.52 eV to 2.34 eV, ε₁ is negative for one polarisation and positive for another, and that is the widest of several such stretches. But to count as hyperbolic it has to be larger in size than ε₂ in both, and no such range is 0.05 eV wide. Within that stretch it comes nearest at 1.88 eV, where ε is −9.3 + 33i along b and 7.1 + 26i at 29° from c."]}, "run_times": {"this_property": ["r²SCAN single point with independent-particle optics (8 atoms, 7×7×7 k-mesh, 124 bands, k·p interpolation between the k-points): 45 s on 16 vCPUs (AMD EPYC)."]}}